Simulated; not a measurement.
{"formula": "LuAlO3", "space_group": "I4/mcm", "property": "electric field gradients and quadrupole couplings", "method": {"name": "r²SCAN", "program": "dft", "known_error": "In our tests on 74 crystals, 83 quadrupole couplings of various elements lay typically 10% from the measured ones, and within 25% four times in five, though small ones can be far off."}, "notes": ["The gradients are for atoms at rest. Vzz is the tensor's principal value of largest size. A coupling is the size of eQVzz/h, for the isotope's tabulated quadrupole moment Q (Stone, IAEA, INDC(NDS)-0833, 2021). A site's number counts its element's sites in the structure's order.", "Spin–orbit coupling is left out, which can move the gradients at and beside Lu. In our tests it moved some heavy elements' by next to nothing, and Bi's in Bi₂Se₃ by over half.", "The remaining notes are on the crystal's structure and ground state.", "The gap in r²SCAN is typically 20 to 30% too narrow, by our tests."], "caution": "The crystal's structure or ground state is in some doubt; see the notes after the results.", "structure": {"cell": {"a": 5.162, "c": 7.357}, "sites": [["Lu", "4b", 0, 0.5, 0.25], ["Al", "4c", 0, 0, 0], ["O", "4a", 0, 0, 0.25], ["O", "8h", 0.1855, 0.6855, 0]], "relaxed_in": "r²SCAN", "starting_structure": "a guess, made by putting other elements into another crystal's structure, and relaxing or resizing it with learned potentials"}, "values": {"sites": {"Lu": {"Vzz_1e21_V_per_m2": -32.1, "asymmetry": 0.0, "isotope": "175Lu", "quadrupole_coupling_size_MHz": 2712, "highest_NQR_line_MHz": 581}, "Al": {"Vzz_1e21_V_per_m2": -0.55, "asymmetry": 0.0, "Vzz_axis": "along c (towards a neighbouring O)", "isotope": "27Al", "quadrupole_coupling_size_MHz": 1.96, "highest_NQR_line_MHz": 0.588}, "O1": {"Vzz_1e21_V_per_m2": -0.039, "asymmetry": 0.0, "isotope": "17O", "quadrupole_coupling_size_MHz": 0.024, "highest_NQR_line_MHz": 0.007}, "O2": {"Vzz_1e21_V_per_m2": -2.36, "asymmetry": 0.4, "isotope": "17O", "quadrupole_coupling_size_MHz": 1.46, "highest_NQR_line_MHz": 0.425}}}, "ground_state": {"method": "r²SCAN", "program": "dft", "energy_above_hull_meV_per_atom": 100, "magnetic_order": "none"}, "notes_on_the_results": {"notes": ["By Löwdin's projections, Al's p orbital along the axis of Vzz holds 0.46 electrons, and the two across it 0.46 each on average. These counts move charge from anions to cations, so they compare only between sites with like neighbours, and to about 0.03 electron. In our tests an imbalance of under 0.2 electron followed the gradient poorly.", "The remaining notes are on the crystal's structure and ground state.", "Another structure of this formula, one from the Materials Project in space group Pnma, lies 92 meV per atom below the crystal."]}, "run_times": {"this_property": ["r²SCAN single point with electric field gradients (10 atoms, 7×7×7 k-mesh): 9 s on 4 vCPUs (AMD EPYC).", "r²SCAN single point (10 atoms, 7×7×7 k-mesh): 7 s on 4 vCPUs (AMD EPYC).", "Together these used 64 vCPU-seconds."]}}